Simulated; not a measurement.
{"what": "The passage of one N₂ molecule from the gas through graphene with a six-atom hole (one ring) whose 6 rim atoms are replaced by O.", "series": ["Gases through graphene with a six-atom hole (one ring) whose 6 rim atoms are replaced by O (the gas changes)", "N₂ through openings in graphene (the opening changes)"], "method": "Plane-wave PAW DFT in VASP 6.6.1, with Gaussian smearing of 0.05 eV, and a correction of the energy for the cell's dipole. Structures, and every value that names no other method, are from r²SCAN+rVV10 on a shifted 2×2 k-mesh, at its own lattice constant. Structures, paths and vibrations are on quicker settings (450 eV, coarser grids and softer datasets), and the values under energies are single points at 500 eV. At each minimum and top the next lower total moment was tried too. So was the next higher, if the free guest and the empty sheet have that much, if moments were opposed, or if the gap for turning a spin was under 1.2 eV. Where a low-lying state had two or more unpaired electrons on separate atoms, one start with those opposed was tried as well. The values of HSE06+D3(BJ), rev-vdW-DF2, RPBE+D3(0) are single points at those structures, from r²SCAN+rVV10's lowest spin state and any of another total within 0.4 eV, and not their own minima or saddles. D3 is added by the library dftd3, with no three-body term. Each value under energies includes the change that r²SCAN+rVV10 gave on a shifted 4×4 k-mesh. The periodic cell is neutral, with one guest, and the sheet free-standing, with no substrate or field. Spin is collinear, with no spin–orbit coupling. Energies are static, with no zero-point or thermal terms, except where they say so.", "search": "The learned potential PET-MAD-S 1.6 proposed the structures. It relaxed the gas from 36 random places and turns within the sheet, each at a fixed height and within 3.0 Å of the defect's middle, and from ten above it. From 1 of the lowest of those in which the gas and the sheet stayed whole, it pulled the gas out to both sides, which gave 1 whole way through. r²SCAN+rVV10 followed the lowest from end to end, by our own optimiser: each image was relaxed across the path, with a spring to its proposed place, and the saddles of any highest humps were then converged with no spring. A saddle's order was tested only in the gas's own vibrations. Minima were relaxed in r²SCAN+rVV10 with every atom free and the cell fixed. No way was tried on which the gas comes out in pieces or changes atoms with the sheet, and reactions weren't searched for, so a lower route or minimum may exist.", "lab_check": "This kind missed four of its five marks against measurements, in r²SCAN+rVV10, one of them only for want of two rates. The barriers out of bilayer silica's cage for Ar, Kr and Xe are 1% under, 11% over and 22% over those that we infer from release temperatures on Ru (Zhong et al., Adv. Funct. Mater. 29, 1806583), so their rise from Ar to Xe is 57% too steep. Ten wells on graphene are 19% deeper in all than values scaled from graphite's, and neon's twice as deep. Three wells' heights are within 4%. Of twelve measured limits on rates through perfect sheets, ten are met, and for two we have no rate. We found no measured barrier for a known vacancy, boundary or hole, so those are unchecked.", "known_errors": "The search can miss a lower path or minimum. Eight random cases were searched again, harder and from another seed: seven gave the same within 2 meV, and one a top 16% higher. In cells 1.8 times as large, three cases on graphene and h-BN had tops and wells within 7%. The other functionals are at the main one's lattice constant, so part of their spread is strain. In graphene and h-BN, RPBE gains about 0.8 eV for each Å by which the sheet's bonds lengthen in all, which can be most of a low barrier, and rev-vdW-DF2 a third of that. On the chalcogenides that turns the relaxations' noise into up to 0.01 eV, or all of helium's well. ", "definitions": "Energies count from the free, relaxed gas and the empty sheet, unless they say otherwise. The path runs from above the sheet to below it. A height is that of the gas's centre of mass over the sheet's middle plane, as that lies about the opening. A well is a minimum in which the gas is whole, and none of its atoms lies within 1.2 times their covalent radii's sum of one of the sheet's. A minimum that fails that test counts as bonded, but for a noble gas's. The energy that is simply called the well's is that of the lowest before the path's first hump, or where the faces are alike, of any deeper one after its last, whose mirror image would come first. One within the opening is any between the first and last humps, and can lie outside the sheet. The contacts are the shortest, and the tightest for the atoms' covalent radii, and needn't be whole shells. An element's widening is the mean move, away from the gas and within the sheet's plane, of its atom that is nearest to the gas and any up to 0.3 Å further. A tilt is the angle of the molecule's axis from the upward normal.", "empty_sheet": {"cell": "C60O6", "lattice_constant_A": 2.456, "faces_are_alike": true, "widest_straight_channel_radius_to_the_nuclei_A": 2.82, "buckling_A": 0.0, "cell_moment_muB": 0, "about": "It was relaxed from the lowest form that an earlier search, in our DFT code, had found from starts near the plain cut. One whose atoms have hopped to other sites could be lower.", "largest_move_as_the_opening_relaxed_A": 0.04}, "free_gas": {"bonds_A": ["N–N 1.098"], "moment_muB": 0}, "energies": {"top_over_the_free_gas_eV": {"r²SCAN+rVV10": 0.08, "HSE06+D3(BJ)": 0.144, "rev-vdW-DF2": 0.16, "RPBE+D3(0)": 0.239}, "well_over_the_free_gas_eV": {"r²SCAN+rVV10": -0.13, "HSE06+D3(BJ)": -0.134, "rev-vdW-DF2": -0.131, "RPBE+D3(0)": -0.128}, "top_over_the_well_eV": {"r²SCAN+rVV10": 0.211, "HSE06+D3(BJ)": 0.278, "rev-vdW-DF2": 0.292, "RPBE+D3(0)": 0.367}}, "agreement": {"top_over_the_free_gas": "The 4 functionals span 0.16 eV (199% of r²SCAN+rVV10's value), and agree on the sign.", "well_over_the_free_gas": "The 4 functionals span 0.006 eV (5% of r²SCAN+rVV10's value), and agree on the sign.", "note": "At the top the sheet's bonds are 0.07 Å shorter in all than when it is empty. By a fit across our cases, that alone raises RPBE+D3(0)'s value by about 0.1 eV, as the sheet isn't at its own lattice constant, so the spread here isn't that of the fully relaxed methods."}, "the_gas's_vibrations_per_cm": {"about": "Harmonic, with the sheet held still, and negative where imaginary. Those under about 100 are within the noise.", "free": [2467], "at_the_top": [164, 168, 171, 171, 2477], "along_the_path": -62}, "what_zero_point_energy_would_add_to_the_top_eV": 0.042, "rates": {"about": "Passages a second through one opening, from the gas at 1 bar, by harmonic transition-state theory with no tunnelling: the prefactor times exp(−top/kT). The prefactor has the ideal gas's free energy, and its vibrations and zero-point energy, free and at the top, with the sheet held still and soft or imaginary modes taken as at least 50 cm⁻¹. It counts one saddle, however many alike there are, and assumes that the opening is empty, so it's rough, by a factor of ten or more. A method whose rate would exceed that at which the gas arrives at the channel is left out.", "at_25_C": {"the_gas's_entropy_J_per_mol_K": 192, "log10_of_arrivals_per_s": 8.9, "log10_of_the_prefactor_per_s": 4.6, "log10_of_the_rate_per_s": {"r²SCAN+rVV10": 3.3, "HSE06+D3(BJ)": 2.2, "rev-vdW-DF2": 1.9, "RPBE+D3(0)": 0.6}, "spread_in_decades": 2.7}, "at_400_C": {"the_gas's_entropy_J_per_mol_K": 216, "log10_of_arrivals_per_s": 8.7, "log10_of_the_prefactor_per_s": 5.2, "log10_of_the_rate_per_s": {"r²SCAN+rVV10": 4.6, "HSE06+D3(BJ)": 4.1, "rev-vdW-DF2": 4.0, "RPBE+D3(0)": 3.4}, "spread_in_decades": 1.2}}, "well_before_the_top": {"height_A": 2.22, "from_the_axis_A": 0.14, "tilt_degrees": 83, "own_bonds_A": ["N–N 1.099"], "closest_contacts_A": ["N to O 3.15", "N to O 3.25", "N to O 3.36", "N to O 3.42", "N to O 3.43", "N to O 3.45"], "bader_charge_e": 0.0, "largest_move_of_a_sheet_atom_A": 0.02, "cell_moment_muB": 0}, "top_of_the_path": {"height_A": 0.01, "from_the_axis_A": 0.0, "tilt_degrees": 0, "own_bonds_A": ["N–N 1.097"], "closest_contacts_A": ["N to O 2.88", "N to O 2.88", "N to O 2.89", "N to O 2.89", "N to O 2.89", "N to O 2.89"], "bader_charge_e": 0.0, "widening_A": {"O": 0.01}, "largest_move_of_a_sheet_atom_A": 0.01, "cell_moment_muB": 0, "energy_of_deforming_the_sheet_alone_eV": 0.01}, "path": {"about": "In r²SCAN+rVV10 on the quicker settings and the coarser mesh, with the smearing's entropy. Here energies count from the first image, in which the gas is already near the sheet, at about -0.05 eV from the free gas. The images include the saddles that were climbed. The others are only roughly relaxed, on springs, and can lie a few per cent over those. Of two humps that mirror each other only one was climbed.", "images_height_A": [3.33, 2.81, 2.28, 1.79, 1.34, 0.82, 0.3, 0.01, -0.74, -1.27, -1.77, -2.28, -2.81, -3.33], "images_eV": [0.0, -0.03, -0.05, -0.04, -0.01, 0.06, 0.13, 0.14, 0.07, 0.0, -0.04, -0.04, -0.02, 0.0], "images_tilt_degrees": [33, 37, 36, 22, 4, 3, 0, 0, 0, 4, 9, 16, 16, 16], "saddles": [{"height_A": 0.01, "eV": 0.14}]}, "structures": {"about": "Cartesian positions in Å, from r²SCAN+rVV10, of the guest and then of 24 of the sheet's atoms about its way.", "cell": [[14.737, 0.0, 0.0], [-7.368, 12.762, 0.0], [0.0, 0.0, 14.0]], "empty": ["C -1.21 3.51 0.00", "O 0.00 2.82 0.00", "C -1.23 4.94 0.00", "C 2.43 -2.81 0.00", "O 2.45 -1.41 0.00", "O 2.45 1.41 0.00", "C 3.65 0.70 0.00", "C 1.21 3.51 0.00", "C 2.43 2.81 0.00", "C 1.23 4.94 0.00", "C 3.65 -0.70 0.00", "C 4.89 1.40 0.00", "C 3.66 3.53 0.00", "C -4.89 1.40 0.00", "C -3.65 0.70 0.00", "C -2.43 -2.81 0.00", "C -1.21 -3.51 0.00", "C -3.65 -0.70 0.00", "O -2.45 -1.41 0.00", "O -2.45 1.41 0.00", "C -3.66 3.53 0.00", "C -2.43 2.81 0.00", "O 0.00 -2.82 0.00", "C 1.21 -3.51 0.00"], "well_before_the_top": ["N 0.32 0.26 2.15", "N -0.59 -0.34 2.28", "C -1.21 3.51 0.00", "O 0.00 2.82 0.00", "C -1.23 4.94 0.00", "C 2.43 -2.81 0.00", "O 2.44 -1.41 0.00", "O 2.45 1.41 -0.02", "C 3.65 0.70 0.00", "C 1.21 3.51 0.00", "C 2.43 2.80 0.00", "C 1.23 4.94 0.00", "C 3.65 -0.70 0.00", "C 4.89 1.40 0.00", "C 3.66 3.53 0.00", "C -4.89 1.40 0.00", "C -3.65 0.70 0.00", "C -2.43 -2.81 -0.01", "C -1.21 -3.51 0.00", "C -3.65 -0.70 -0.01", "O -2.45 -1.41 -0.02", "O -2.44 1.41 0.00", "C -3.66 3.53 0.00", "C -2.43 2.81 0.00", "O 0.00 -2.82 0.00", "C 1.21 -3.51 0.00"], "top_of_the_path": ["N 0.00 0.00 -0.54", "N 0.00 0.00 0.56", "C -1.22 3.51 0.00", "O 0.00 2.84 0.00", "C -1.23 4.94 0.00", "C 2.44 -2.81 0.00", "O 2.46 -1.42 0.00", "O 2.46 1.42 0.00", "C 3.65 0.70 0.00", "C 1.22 3.51 0.00", "C 2.44 2.81 0.00", "C 1.23 4.94 0.00", "C 3.65 -0.70 0.00", "C 4.89 1.40 0.00", "C 3.66 3.54 0.00", "C -4.89 1.40 0.00", "C -3.65 0.70 0.00", "C -2.44 -2.81 0.00", "C -1.22 -3.51 0.00", "C -3.65 -0.70 0.00", "O -2.46 -1.42 0.00", "O -2.46 1.42 0.00", "C -3.66 3.54 0.00", "C -2.44 2.81 0.00", "O 0.00 -2.84 0.00", "C 1.22 -3.51 0.00"]}, "run_times": ["r²SCAN+rVV10 relaxations of the perfect sheet's unit in VASP, at eight lattice constants (2 atoms): 292 s on 8 vCPUs (AMD EPYC).", "r²SCAN+rVV10 relaxation in VASP, with any trials of other spin states, 5 runs (66 to 68 atoms): 544 to 4,572 s each on 16 vCPUs (AMD EPYC, Intel Xeon).", "r²SCAN+rVV10 relaxation in VASP, with any trials of other spin states (2 atoms): 235 s on 8 vCPUs (AMD EPYC).", "a search for resting places and paths, by the learned potential PET-MAD-S 1.6 (68 atoms): 348 s on 8 vCPUs (Intel Xeon).", "r²SCAN+rVV10 relaxation of one image across its path, in VASP, 14 runs (68 atoms): 351 to 665 s each on 16 vCPUs (AMD EPYC, Intel Xeon).", "r²SCAN+rVV10 search for a saddle in VASP, with the guest's vibrations and any trials of other spin states there (68 atoms): 2,597 s on 16 vCPUs (AMD EPYC).", "single points in VASP, with any trials of other spin states, by r²SCAN+rVV10, rev-vdW-DF2, RPBE+D3(0), 3 runs (66 to 68 atoms): 2,198 to 2,959 s each on 16 vCPUs (AMD EPYC).", "single points in VASP, with any trials of other spin states, by r²SCAN+rVV10, HSE06+D3(BJ), 3 runs (66 to 68 atoms): 1,085 to 1,606 s each on 32 vCPUs (AMD EPYC, Intel Xeon).", "single points in VASP, with any trials of other spin states, by r²SCAN+rVV10 (66 atoms): 413 s on 16 vCPUs (AMD EPYC).", "the guest's vibrations by finite differences, in r²SCAN+rVV10, in VASP (2 atoms): 489 s on 8 vCPUs (AMD EPYC).", "single points in VASP, with any trials of other spin states, by r²SCAN+rVV10, rev-vdW-DF2, RPBE+D3(0) (2 atoms): 185 s on 8 vCPUs (Intel Xeon).", "single points in VASP, with any trials of other spin states, by r²SCAN+rVV10, HSE06+D3(BJ) (2 atoms): 123 s on 8 vCPUs (Intel Xeon).", "single points in VASP, with any trials of other spin states, by r²SCAN+rVV10 (2 atoms): 56 s on 8 vCPUs (AMD EPYC)."]}